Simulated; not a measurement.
{"formula": "Sc5Al2Sn", "space_group": "I4/mcm", "property": "Bader charges", "method": {"name": "r²SCAN, with Bader's analysis of the density", "program": "our DFT code", "known_error": "In our tests on over 100 crystals, our DFT code's and VASP's mean charges of an element differed by 0.01 e in the median, and by about 0.3 e at most, in perchlorates, where our DFT code's match a calculation with all the electrons."}, "notes": ["Sites are numbered by element in the order of the structure's list, and are given only where an element's atoms differ by 0.05 e or more.", "A Bader charge is not an oxidation state: in a salt it's usually smaller, and in an alloy it also counts how the atoms share the space.", "Our own script averages the atoms' charges, and gives any maximum of the density on a bond between two like atoms of a non-metal or metalloid to those atoms.", "Electrons between the atoms, as in an electride, count as an atom's unless the density has a maximum there.", "The values leave out spin–orbit coupling."], "structure": {"cell": {"a": 7.621, "c": 12.128}, "sites": [["Sc", "4c", 0, 0, 0], ["Sc", "16l", 0.158, 0.658, 0.1489], ["Al", "8h", 0.3654, 0.8654, 0], ["Sn", "4a", 0, 0, 0.25]], "relaxed_in": "r²SCAN", "starting_structure": "a calculated one from the Alexandria database"}, "values": {"mean_charges_e": {"Sc": 1.25, "Al": -1.97, "Sn": -2.31}, "charges_of_unlike_sites_e": {"Sc1": 1.42, "Sc2": 1.2}, "mean_basin_volumes_Å3": {"Sc": 14.5, "Al": 31.7, "Sn": 40.1}}, "ground_state": {"method": "r²SCAN", "program": "our DFT code", "energy_above_hull_meV_per_atom": 30, "magnetic_order": "none"}, "run_times": {"this_property": ["Our DFT code, r²SCAN single point with Bader charges (16 atoms, 245 k-points): 71 s on 4 vCPUs (AMD EPYC)."]}}